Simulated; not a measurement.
{"formula": "Nd3BiO4Cl4", "space_group": "Pmm2", "property": "effective masses", "method": {"name": "r²SCAN without spin–orbit coupling or phonons, as the bare bands' conductivity masses, averaged over each edge's carriers at 300 K", "program": "Our DFT code and BoltzTraP2 26.3.1 (and our DFT code for the ground state's spin–orbit coupling)", "known_error": "Without spin–orbit coupling, masses in compounds of Tl, Pb, Bi, Po or At can be far off, and in our tests on two lead chalcogenides were about four times the measured ones or more."}, "notes": ["A carrier's mass is the harmonic mean over directions.", "The distance to the next band is the least at one k-point, among the states within 0.1 eV of the edge.", "Spin–orbit coupling on its heavy atoms can change the masses markedly.", "Real 4f levels, which are left out, can lie within the gap, and then take the place of a band edge.", "Coordinates of k are in the reciprocal axes of the conventional cell.", "The remaining notes are on the crystal's structure and ground state.", "Nd is calculated as trivalent, with its 4f electrons held in the core, so their moment and levels are left out. Its PAW file is pslibrary's, regenerated with an added f projector that was set by agreement with VASP.", "The gap in r²SCAN is usually too narrow, but the 4f levels that are left out, above all Pr's and Tb's, can really lie inside a wide gap, and make the real one narrower still.", "With spin–orbit coupling a gap in r²SCAN is usually too narrow, so it needn't be nearer the real one than the gap without."], "values": {"electron_mass_mₑ": 0.95, "electron_masses_by_direction_mₑ": null, "electron_density_of_states_mass_mₑ": 0.95, "effective_density_of_conduction_states_at_300_K_per_cm3": 2.3e+19, "conduction_bottom_at": "zone-boundary point k = (0, 0.5, 0.5)", "distance_to_the_next_conduction_band_eV": 0.61, "hole_mass_mₑ": 2.2, "hole_masses_by_direction_mₑ": null, "hole_density_of_states_mass_mₑ": 2.3, "effective_density_of_valence_states_at_300_K_per_cm3": 8.6e+19, "valence_top_at": "zone-boundary point k = (0, 0, 0.5)", "distance_to_the_next_valence_band_eV": 0.28}, "structure": {"cell": {"a": 4.001, "b": 8.002, "c": 7.017}, "sites": [["Nd", "1a", 0, 0, 0], ["Nd", "2h", 0.5, 0.2477, 0.3569], ["Bi", "1b", 0, 0.5, 0.022], ["O", "1c", 0.5, 0, 0.1794], ["O", "1d", 0.5, 0.5, 0.1768], ["O", "2g", 0, 0.2565, 0.1778], ["Cl", "1a", 0, 0, 0.5328], ["Cl", "1b", 0, 0.5, 0.533], ["Cl", "2h", 0.5, 0.2335, 0.8022]], "relaxed_in": "r²SCAN", "starting_structure": "a calculated one, made by putting other elements into a structure from the Materials Project or the Crystallography Open Database and relaxing it with the learned potential PET-OMat"}, "ground_state": {"method": "r²SCAN", "program": "Our DFT code, and our DFT code for spin–orbit coupling", "energy_above_hull_meV_per_atom": 0, "magnetic_order_without_4f_moments": "none"}, "notes_on_the_results": {"notes": ["The remaining notes are on the crystal's structure and ground state.", "The earlier builds can't add it with PAW files that hold 4f electrons in the core. The two runs' gaps are 3.67 eV with the coupling and 4.26 eV without it, and the gap that is given adds that change to the ground state's own."]}, "run_times": {"this_property": ["Our DFT code, r²SCAN single point with band energies (12 atoms, 54 k-points, bands at 54 k-points): 20 s on 4 vCPUs (Intel Xeon).", "Our DFT code, r²SCAN single point with band energies, 4 runs (12 atoms, 54 k-points): from 11 s (bands at 112 k-points) to 23 s (bands at 320 k-points) on 16 vCPUs (Intel Xeon), summing to 68 s.", "BoltzTraP2, band interpolation and Boltzmann transport (12 atoms, 4 bands, 306 irreducible k-points): 7 s on 4 vCPUs (AMD EPYC).", "Together these used 20 vCPU-minutes."]}}